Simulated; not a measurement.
{"formula": "VW2MnB4", "space_group": "Pmm2", "property": "surface energy and work function", "of": {"face": "(0 0 1)", "terminations": ["B, with W at 0.73 Å and V at 2.43 Å beneath it as cut", "B, with W at 0.69 Å and Mn at 2.44 Å beneath it as cut"]}, "method": {"name": "r²SCAN on a slab", "program": "dft", "known_error": "In our r²SCAN tests on four faces of Fe and Ni, work functions were 0.25 to 1.0 eV too low, and Fe's mean surface energy matched measurement; other magnets' are untested."}, "notes": ["The slab was started in the crystal's magnetic order, and no other was tried at the face.", "The surface stress is rough: in our test on one face of a metal, it went from 0.8 to 1.9 N/m with the mesh and the thickness.", "The moments are sizes, for each element's outermost atoms, however deep those lie. Each is within a sphere whose radius is about 0.4 of its atom's shortest bond, so a change in that bond at the face changes the value by that alone.", "The cut breaks 42.5 W–B (2.35 to 2.37 Å), 21.2 B–B (1.85 Å) and 21.2 W–W (2.91 Å) bonds per nm², for the two new faces together.", "The slab's two sides differ, so its energy and stress are their means, and any pair of numbers is in the order of the terminations.", "The slab is bare and stoichiometric. A learned potential (PET-OMat) chose its cut and starting positions, from which r²SCAN relaxed it, with its middle held. A reconstruction may have been missed, and no other thickness was tried.", "The values leave out spin–orbit coupling.", "The remaining notes are on the crystal's structure and ground state.", "r²SCAN can give a metal moments that are too large, or that the real one lacks, and can choose the wrong order."], "values": {"mean_surface_energy_J_per_m2": 2.64, "work_function_eV": [4.59, 4.74], "mean_tensile_surface_stress_averaged_over_directions_N_per_m": 3.6, "outer_atoms_move_out_from_slab_middle_A": [{"B": -0.23}, {"B": -0.3}], "moment_within_spheres_of_topmost_atoms_μB": [{"Mn": 2.62}, {"Mn": 2.43}], "their_moment_within_spheres_in_the_crystal_μB": [{"Mn": 2.57}, {"Mn": 2.57}]}, "structure": {"cell": {"a": 3.025, "b": 3.112, "c": 8.174}, "sites": [["V", "1a", 0, 0, 0], ["W", "1b", 0, 0.5, 0.4871], ["W", "1d", 0.5, 0.5, 0.7913], ["Mn", "1c", 0.5, 0, 0.2735], ["B", "1a", 0, 0, 0.7023], ["B", "1b", 0, 0.5, 0.2031], ["B", "1c", 0.5, 0, 0.5721], ["B", "1d", 0.5, 0.5, 0.0794]], "relaxed_in": "r²SCAN", "starting_structure": "a calculated one, made by putting other elements into a structure from the Materials Project or the Crystallography Open Database and relaxing it with the learned potential PET-OMat", "slab": {"atoms": 16, "thickness_A": 16.3, "surface_cell": {"a": 3.02, "b": 3.11, "gamma": 90.0}}}, "ground_state": {"method": "r²SCAN", "program": "dft", "energy_above_hull_meV_per_atom": 18, "magnetic_order": "ferromagnetic"}, "run_times": {"this_property": ["The learned potential PET-OMat, first guess at the structure, which DFT may not use (8 atoms): 9 s on 4 vCPUs (Intel Xeon).", "The learned potential PET-OMat, screening and relaxations of candidate slabs, 3 runs (at most 96 atoms): from 17 s (1 face) to 2.9 min (12 faces) on 16 vCPUs, summing to 3.8 min.", "r²SCAN relaxation in a fixed cell, 3 runs (spin-polarised, cell with vacuum): from 33 s (16 atoms, 144 k-points, 5 steps) to 3.4 min (32 atoms, 60 k-points, 5 steps) on 16 vCPUs (Intel Xeon), summing to 6.3 min.", "r²SCAN single point, 6 runs (spin-polarised): from 27 s (8 atoms, 2,646 k-points) to 2.3 min (32 atoms, 126 k-points, cell with vacuum) on 16 vCPUs (Intel Xeon), summing to 6.9 min.", "Together these used 4.6 vCPU-hours.", "These runs were for 3 cuts of its faces together."]}}